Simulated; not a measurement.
{"formula": "Ca19In8N7", "space_group": "Fm-3m", "property": "magnetic moments under pressure", "method": {"name": "r²SCAN, from cells of slightly less and more volume with the shape and atoms relaxed, at 0 K", "program": "dft", "known_error": "In our tests of r²SCAN on three strongly magnetic metals, the net moment's fall with pressure was within 12% of the measured one in two of them, but three times too small in YFe₂, and in 29 crystals whose d ln m/d ln V was 1 or more, another meta-GGA found no magnetic order in half, and typically differed by a factor of two in the rest."}, "caution": "The crystal's structure or ground state is in some doubt; see the notes after the results.", "structure": {"cell": {"a": 14.675}, "sites": [["Ca", "4a", 0, 0, 0], ["Ca", "24e", 0.3337, 0, 0], ["Ca", "48h", 0, 0.1635, 0.1635], ["In", "32f", 0.3246, 0.3246, 0.3246], ["N", "4b", 0.5, 0.5, 0.5], ["N", "24e", 0.174, 0, 0]], "relaxed_in": "r²SCAN", "starting_structure": "a calculated one from the Materials Project"}, "values": {"log_moment_slope_with_log_volume": null, "hydrostatic_bulk_modulus_GPa": 51.2}, "ground_state": {"method": "r²SCAN", "program": "dft", "energy_above_hull_meV_per_atom": 0, "magnetic_order": "ferromagnetic", "kind_of_order_is_decided_in_this_method": false}, "notes_on_the_results": {"notes": ["With 2% less and more volume (steps of 0.02 in ln V), and the shape and atoms relaxed, in the same magnetic order, the pressure changes by +1.07 and −0.98 GPa, which is a bulk modulus of 51.2 GPa.", "The moments are too weak for a slope, at 0.030 μB per atom. From the squeezed cell to the stretched one, the integral of the spin density's size is 0.030, 0.030 and 0.029 μB per atom.", "The remaining notes are on the crystal's structure and ground state.", "The magnetic order is undecided, since no order with opposed spins was tried. DFT often gives a metal weak moments that the real one lacks, so this one's may not be real.", "The ground state's bands, in r²SCAN, touch or overlap only slightly, and that functional can close a real gap."]}, "run_times": {"this_property": ["r²SCAN relaxation in a fixed cell, 3 runs (34 atoms, 5×5×5 k-mesh, spin-polarised): from 75 s (4 steps) to 1.9 min (2 steps) on 16 vCPUs, summing to 4.6 min."]}}